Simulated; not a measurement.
{"formula": "Rb3Cd2NiF9", "space_group": "P-3m1", "property": "magnetic ground state among collinear orders", "method": {"name": "r²SCAN+U (U = 2.4 eV on Ni)", "program": "dft", "known_error": "On oxides and halides with a U in our tests, it told rightly whether a magnet has a net moment or is an antiferromagnet in 158 of 184, missed measured ordered moments by 0.3 μB on average, and gave an order to 10 of 11 that really have none. Its competing phases and elements may have used any of our builds. Put on one zero, their energies agreed within 0.13 meV per atom in nine of ten, but about one magnetic run in fifty ended in another state."}, "notes": ["The moments are spins alone, and a site's is that within a sphere whose radius is about 0.4 of its atom's shortest bond.", "In our tests on five chlorides and bromides, the gap in r²SCAN with a U was up to 1.5 eV too narrow. We have tested no fluoride, whose gap may be several eV too narrow.", "The nearest spins form triangles, whose three spins can't all be opposed. So a non-collinear order, which this search leaves out, may be lower."], "caution": "Some of these results are doubtful; see the notes after them.", "values": {"magnetic_order": "antiferromagnetic", "kind_of_order_is_decided_in_this_method": true, "net_moment_μB_per_formula_unit": 0.0, "site_moments_μB": {"Ni": [1.75, -1.75]}, "list_of_orders": [{"order": "the ground state's order (spins opposed in 2/3 of the Ni–Ni pairs at 6.07 Å and none at 7.45 Å)", "energy_meV_per_magnetic_atom": -1.7}, {"order": "spins opposed in 2/3 of the Ni–Ni pairs at 6.07 Å and all at 7.45 Å", "energy_meV_per_magnetic_atom": -1.7}, {"order": "spins opposed in none of the Ni–Ni pairs at 6.07 Å and all at 7.45 Å", "energy_meV_per_magnetic_atom": 0.0}, {"order": "parallel spins", "energy_meV_per_magnetic_atom": 0}]}, "structure": {"cell": {"a": 6.066, "c": 7.448}, "sites": [["Rb", "1a", 0, 0, 0], ["Rb", "2d", "1/3", "2/3", 0.333], ["Cd", "2d", "1/3", "2/3", 0.8203], ["Ni", "1b", 0, 0, 0.5], ["F", "3e", 0.5, 0, 0], ["F", "6i", 0.1576, 0.8424, 0.655]], "relaxed_in": "r²SCAN+U (U = 2.4 eV on Ni)", "starting_structure": "a calculated one from the Alexandria database"}, "ground_state": {"method": "r²SCAN+U", "program": "dft", "energy_above_hull_meV_per_atom": 0}, "notes_on_the_results": {"notes": ["By their coarse meshes of k-points, the list's energies can be several meV off.", "Spins are opposed in 2/3 of the Ni–Ni pairs at 6.07 Å and in none at 7.45 Å. The spins form alternating (100) layers, 5.3 Å apart. With its spins parallel, the net moment is 2.00 μB per formula unit, which counts the spin outside the spheres too.", "This is the lowest state found from five collinear starts. The list's distances and energies, per Ni, are from rougher runs with fewer k-points, on the structure relaxed from parallel spins. With the full k-points, and relaxed only where that promised a gain, this state lies 1.7 meV per Ni below parallel spins. Relaxing this order promised next to no gain, so its structure is the one to which the parallel start relaxed. The list leaves out the state without moments, which lies at +2945."]}}